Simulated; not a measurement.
{"material": "amorphous Ge₁₄S₆₇Se₁₉", "family": "infrared chalcogenide glasses", "design": {"base": "S", "second": "Ge", "second_percent": 14, "third": "Se", "third_percent": 19, "fourth": null, "fourth_percent": 0}, "nominal_atomic_percent": {"Ge": 14.0, "S": 67.0, "Se": 19.0}, "method": "One cell of this glass, which learned potentials quenched from the melt and DFT then relaxed. One cell's values scatter about the glass's. The melts were cooled under a load, which was chosen to bring six trial glasses near their measured densities. So fast a quench leaves more disorder than a real glass has, and the composition may really crystallise or unmix. VASP then calculated the cells in r²SCAN+rVV10 at one k-point, without spin. A cell counts as relaxed if no force is over 0.15 eV/Å. A learned potential proposes how the ions follow a strain or a field, and directions in which it slides are pinned. That can leave one cell's modulus a fifth too high. The moduli are Voigt's averages, an upper bound. Neighbours are counted within 0.4 Å of the sum of their covalent radii but not across four-membered rings, and their means are over the atoms. The mean bond length averages each kind of bond's median. The formation energy is from the elements' crystals and molecules, whose runs had their own cutoff and k-meshes, with no correction. The electrons' responses are plain r²SCAN's. The spectrum is of independent electrons on a finer mesh, with the empty bands raised by HSE06's shift. Tauc's line is fitted where α is 100,000 to 400,000 per cm. The index is at 1550 nm, from that spectrum alone. The index leaves out the defects' absorption, below the Tauc gap or under 0.25 eV in r²SCAN. A nearly gapless cell's index can be a fifth from the others'.", "check_against_measurements": {"summary": "Against measurements on chalcogenide films and glasses, this method's mean error, and its root-mean-square error in a change, were: density 3% low and 4% (32 cases, and 1 with no value); Young's modulus 14% low and 20% (32 cases); index 7% high and 11% (18 cases); dielectric constant κ 4% high and 24% (8 cases, and 2 with no value); Tauc gap 22% low and 29% (27 cases). Over amorphous materials of all sorts, they were 1% high and 2% for 50 bond lengths, and 1% high and 13% for 53 coordination numbers. Between like materials the Tauc gap did no better than predicting no change. There were too few cases to judge dielectric constant κ. No formation energy or thermal conductivity was compared.", "properties": {"density": {"bar": "met", "least_change_taken_as_resolved": "10%"}, "Young's modulus": {"bar": "missed, with an error in a change of 20%, against a bar of 13% and 44% for predicting no change", "least_change_taken_as_resolved": "22%"}, "refractive index": {"bar": "missed, with an error in a change of 11%, against a bar of 3.5% and 22% for predicting no change", "least_change_taken_as_resolved": "13%"}, "mean bond length": {"bar": "missed, with an error in a change of 2.7% among films, against a bar of 2% and 22% for predicting no change", "least_change_taken_as_resolved": "4%"}, "mean coordination number": {"bar": "missed, with an error in a change of 13% (15% among films), against a bar of 10% and 69% for predicting no change", "least_change_taken_as_resolved": "17%"}}, "failed": {"Tauc gap, between like materials": "an error in a change of 29%, against a bar of 9% and 24% for predicting no change"}}, "atoms_in_the_cell": {"Ge": 14, "S": 67, "Se": 19}, "density_g_per_cm3": 2.769, "youngs_modulus_gpa": 9.658, "mean_coordination": 2.28, "mean_bond_length_angstrom": 2.203, "formation_energy_ev_per_atom": -0.061, "static_dielectric_constant": 5.328, "refractive_index": 2.127, "bulk_modulus_gpa": 9.988, "shear_modulus_gpa": 3.607, "electronic_dielectric_constant": 4.59, "hse06_gap_between_levels_at_gamma_ev": 2.706, "failures": [], "structure_from_the_learned_potential": {"cubic_cell_side_angstrom": 14.116, "positions_angstrom": {"Ge": [[4.939, 13.204, 4.141], [4.454, 5.942, 2.859], [2.24, 11.943, 2.469], [11.647, 0.108, 9.948], [12.346, 3.805, 4.72], [12.73, 13.254, 7.054], [12.878, 3.05, 1.364], [0.368, 5.664, 6.482], [7.006, 7.963, 2.68], [13.616, 9.661, 11.072], [0.56, 0.697, 1.571], [1.512, 8.368, 8.784], [9.793, 2.002, 11.899], [10.283, 8.793, 5.134]], "S": [[8.497, 11.026, 6.64], [2.223, 12.673, 13.332], [9.207, 7.924, 2.267], [6.402, 5.033, 8.002], [11.122, 4.603, 6.403], [1.081, 8.867, 2.492], [8.552, 11.962, 1.53], [7.925, 12.396, 10.044], [0.757, 10.398, 9.385], [3.797, 0.891, 4.867], [7.272, 0.325, 12.712], [5.289, 2.556, 0.368], [9.818, 2.682, 14.023], [6.555, 7.344, 4.79], [2.34, 7.892, 1.196], [12.884, 11.415, 12.261], [11.868, 8.319, 10.57], [4.631, 3.894, 3.774], [7.699, 3.633, 5.074], [10.091, 5.795, 12.935], [6.07, 6.396, 1.407], [3.916, 0.475, 6.874], [4.758, 3.995, 13.137], [5.136, 14.009, 9.714], [2.463, 5.943, 1.862], [1.289, 3.581, 9.835], [6.007, 9.955, 2.367], [0.858, 2.819, 2.175], [13.879, 0.033, 10.139], [2.008, 0.548, 13.987], [2.36, 2.555, 11.192], [11.644, 6.207, 0.07], [2.618, 4.888, 8.87], [4.277, 8.81, 10.456], [1.326, 11.366, 0.49], [12.569, 0.886, 0.851], [0.176, 0.381, 8.152], [13.36, 1.838, 5.063], [8.819, 10.448, 4.681], [0.838, 13.472, 3.316], [6.881, 10.776, 10.793], [3.007, 12.758, 6.928], [7.181, 13.531, 4.105], [10.705, 14.058, 11.935], [7.938, 7.04, 10.243], [11.117, 3.238, 10.584], [5.798, 3.143, 7.921], [13.904, 5.357, 4.369], [10.184, 8.473, 7.361], [11.879, 10.328, 13.652], [12.649, 11.098, 4.206], [8.815, 4.47, 13.886], [9.732, 6.93, 4.015], [8.252, 9.222, 7.557], [6.541, 3.241, 3.432], [7.7, 13.731, 2.132], [12.269, 9.109, 4.167], [4.517, 7.519, 4.468], [5.345, 11.546, 11.918], [10.882, 1.968, 8.969], [7.053, 10.752, 0.796], [11.199, 12.585, 8.524], [2.228, 10.072, 3.718], [0.898, 8.319, 12.166], [4.261, 12.797, 2.069], [1.043, 7.014, 10.576], [6.653, 13.162, 8.614]], "Se": [[4.526, 11.541, 5.832], [3.948, 12.257, 10.33], [10.328, 9.868, 10.586], [11.598, 0.543, 5.496], [4.548, 6.936, 11.563], [8.19, 5.029, 9.426], [13.891, 11.456, 6.023], [13.231, 4.725, 13.788], [6.84, 7.066, 12.144], [9.78, 10.059, 12.848], [7.585, 1.872, 11.102], [2.405, 4.449, 6.737], [2.563, 3.947, 12.959], [5.233, 0.638, 13.354], [12.763, 4.706, 7.881], [0.435, 8.013, 6.714], [3.84, 8.372, 8.342], [7.376, 2.111, 6.614], [11.069, 3.731, 2.772]]}}, "structure_relaxed_by_dft": {"cubic_cell_side_angstrom": 14.09, "positions_angstrom": {"Ge": [[4.476, 13.126, 4.134], [4.397, 5.812, 2.63], [1.975, 11.693, 2.267], [11.474, 0.348, 10.007], [12.996, 3.83, 4.816], [12.545, 13.462, 7.061], [13.238, 3.268, 1.381], [1.065, 5.718, 6.534], [6.835, 7.987, 2.608], [13.418, 9.721, 11.088], [0.6, 0.652, 1.185], [1.549, 8.416, 8.99], [9.709, 2.179, 12.157], [10.118, 8.738, 5.169]], "S": [[8.243, 10.85, 6.753], [2.435, 12.395, 13.294], [9.055, 8.085, 2.226], [6.635, 4.886, 8.029], [11.884, 4.704, 6.54], [0.903, 8.658, 2.35], [8.209, 11.949, 1.674], [7.732, 12.329, 9.925], [0.714, 10.452, 9.465], [3.394, 0.954, 4.593], [7.201, 0.421, 12.864], [4.634, 1.774, 0.781], [9.911, 2.72, 0.251], [6.292, 7.354, 4.697], [2.284, 7.813, 1.072], [12.711, 11.544, 12.206], [11.707, 8.377, 10.491], [4.674, 3.819, 3.649], [7.889, 3.846, 4.481], [10.221, 5.84, 13.291], [6.092, 6.322, 1.291], [3.592, 0.794, 6.638], [4.543, 3.554, 13.851], [5.176, 0.148, 9.513], [2.436, 5.827, 1.531], [1.861, 3.181, 9.701], [5.665, 9.868, 2.188], [1.235, 2.664, 1.996], [13.704, 0.102, 10.13], [1.154, 13.984, 13.224], [3.158, 2.35, 10.995], [11.807, 6.398, 0.35], [2.719, 4.986, 9.13], [4.201, 8.305, 11.146], [1.531, 10.86, 0.227], [12.649, 1.284, 0.535], [14.031, 0.675, 8.178], [13.769, 1.736, 5.072], [8.624, 10.378, 4.766], [0.457, 13.228, 2.817], [6.549, 10.711, 10.419], [2.569, 13.164, 6.951], [6.718, 13.3, 4.286], [10.471, 0.056, 11.963], [8.374, 6.783, 10.212], [11.085, 3.462, 10.921], [6.406, 2.972, 7.52], [0.616, 5.216, 4.411], [10.035, 8.341, 7.382], [11.72, 10.562, 13.666], [12.368, 11.181, 4.374], [9.008, 4.56, 0.278], [9.558, 6.965, 3.888], [8.069, 9.016, 7.583], [6.538, 3.132, 3.119], [7.325, 13.672, 2.351], [12.152, 9.173, 4.308], [4.282, 7.432, 4.203], [5.021, 11.548, 11.516], [10.88, 2.353, 9.19], [6.796, 10.778, 0.741], [10.847, 12.97, 8.433], [1.866, 9.931, 3.671], [0.663, 8.335, 12.229], [3.982, 12.662, 2.016], [0.729, 7.045, 10.623], [6.687, 13.324, 8.455]], "Se": [[3.916, 11.661, 5.946], [3.808, 12.543, 9.937], [10.172, 9.957, 10.581], [11.784, 0.742, 5.265], [5.02, 6.312, 11.573], [8.445, 4.757, 9.443], [13.661, 11.565, 6.16], [13.483, 5.072, 13.907], [7.23, 6.796, 12.124], [9.622, 10.119, 12.827], [7.463, 2.211, 11.447], [3.226, 4.846, 6.98], [2.62, 3.576, 12.84], [5.096, 0.303, 13.262], [13.579, 4.577, 7.95], [0.788, 8.066, 6.767], [3.935, 8.488, 8.956], [8.105, 2.425, 6.133], [11.567, 3.897, 2.963]]}}, "run_times": ["melt and quench on a learned NEP in LAMMPS, and an anneal on PET-MAD-S 1.6, 6 runs (100 atoms): 1,185 to 1,238 s each on 4 vCPUs (AMD EPYC).", "r²SCAN+rVV10 relaxation in VASP, 6 runs (100 atoms): 429 to 1,302 s each on 16 vCPUs (AMD EPYC).", "r²SCAN response to a field in VASP, 4 runs (100 atoms): 1,560 to 3,144 s each on 16 vCPUs (AMD EPYC).", "r²SCAN+rVV10 force constants in VASP, 4 runs (100 atoms): 415 to 992 s each on 16 vCPUs (AMD EPYC).", "r²SCAN+rVV10 elastic constants in VASP, 6 runs (100 atoms): 758 to 1,869 s each on 16 vCPUs (AMD EPYC, Intel Xeon).", "HSE06 levels in VASP, 4 runs (100 atoms): 142 to 182 s each on 16 vCPUs (AMD EPYC, Intel Xeon).", "r²SCAN optical spectrum in VASP, 4 runs (100 atoms): 429 to 731 s each on 16 vCPUs (AMD EPYC)."]}